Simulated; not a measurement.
{"formula": "Sr2RuSbO6", "space_group": "P2_1/c", "property": "electric field gradients and quadrupole couplings", "method": {"name": "r²SCAN", "program": "dft", "known_error": "In our tests on 74 crystals, none a known magnet or with a U, 83 quadrupole couplings lay typically 10% from the measured ones, but small ones can be far off, and in four salts with nearly degenerate d orbitals Fe's Mössbauer splittings were mostly 1.6 to 3 times too large."}, "notes": ["The gradients are for atoms at rest. Vzz is the tensor's principal value of largest size. A coupling is the size of eQVzz/h, for the isotope's tabulated quadrupole moment Q (Stone, IAEA, INDC(NDS)-0833, 2021). A site's number counts its element's sites in the structure's order.", "Spin–orbit coupling is left out, which can move the gradients at and beside Sb. In our tests it moved some heavy elements' by next to nothing, and Bi's in Bi₂Se₃ by over half.", "The gradients are those of the magnetic state, whose order, uneven filling of the orbitals or slight distortion can give a site a gradient or an asymmetry that the structure's symmetry forbids. Where it makes a site's atoms differ, the largest is given. An NQR line leaves out the hyperfine field of that order, which would split it.", "The remaining notes are on the crystal's structure and ground state.", "The magnetic orders were compared without spin–orbit coupling, which is strong on Ru, and can change which is lowest.", "r²SCAN can choose the wrong magnetic order, or give one to a crystal that really has none."], "caution": "Some of these results are doubtful; see the notes after them.", "values": {"sites": {"Sr": {"Vzz_1e21_V_per_m2": 4.99, "asymmetry": 0.89, "isotope": "87Sr", "quadrupole_coupling_size_MHz": 36.8, "highest_NQR_line_MHz": 5.72}, "Ru": {"Vzz_1e21_V_per_m2": -16.9, "asymmetry": 0.4, "isotope": "101Ru", "quadrupole_coupling_size_MHz": 188, "highest_NQR_line_MHz": 54.9}, "Sb": {"Vzz_1e21_V_per_m2": -4.2, "asymmetry": 0.25, "Vzz_axis": "towards a neighbouring O", "isotope": "121Sb", "quadrupole_coupling_size_MHz": 55.1, "highest_NQR_line_MHz": 16.3}, "O1": {"Vzz_1e21_V_per_m2": 11.9, "asymmetry": 0.05, "isotope": "17O", "quadrupole_coupling_size_MHz": 7.37, "highest_NQR_line_MHz": 2.21}, "O2": {"Vzz_1e21_V_per_m2": 11.4, "asymmetry": 0.14, "isotope": "17O", "quadrupole_coupling_size_MHz": 7.05, "highest_NQR_line_MHz": 2.11}, "O3": {"Vzz_1e21_V_per_m2": 11.1, "asymmetry": 0.09, "isotope": "17O", "quadrupole_coupling_size_MHz": 6.9, "highest_NQR_line_MHz": 2.07}}}, "structure": {"cell": {"a": 5.634, "b": 5.679, "c": 9.719, "beta": 125.18}, "sites": [["Sr", "4e", 0.244, 0.0293, 0.7501], ["Ru", "2a", 0, 0, 0], ["Sb", "2d", 0.5, 0, 0.5], ["O", "4e", 0.1874, 0.205, 0.4664], ["O", "4e", 0.2582, 0.7176, 0.4672], ["O", "4e", 0.3186, 0.015, 0.253]], "relaxed_in": "r²SCAN", "starting_structure": "a calculated one from the Alexandria database"}, "ground_state": {"method": "r²SCAN", "program": "dft", "energy_above_hull_meV_per_atom": 73, "magnetic_order": "antiferromagnetic"}, "notes_on_the_results": {"notes": ["By Löwdin's projections, Sb's p orbital along the axis of Vzz holds 0.59 electrons, and the two across it 0.59 each on average. These counts move charge from anions to cations, so they compare only between sites with like neighbours, and to about 0.03 electron. In our tests an imbalance of under 0.2 electron followed the gradient poorly.", "Where the asymmetry is near 1, Vzz's sign and axis say little.", "The remaining notes are on the crystal's structure and ground state.", "Without a U, the gap in r²SCAN of a compound with moments on an open d shell can be several times too narrow."]}, "run_times": {"this_property": ["r²SCAN single point with electric field gradients (40 atoms, 80 k-points, spin-polarised): 73 s on 16 vCPUs (AMD EPYC).", "r²SCAN single point (40 atoms, 80 k-points, spin-polarised): 76 s on 16 vCPUs (AMD EPYC).", "Together these used 40 vCPU-minutes."]}}